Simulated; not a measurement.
{"formula": "Co2ZnGa", "space_group": "P4/mmm", "property": "relaxed structure and formation energy", "method": {"name": "r²SCAN", "program": "dft", "known_error": "On magnetic metals in our tests, it missed measured formation enthalpies by 0.08 eV per atom and volumes by 2% on average. Its competing phases and elements may have used any of our builds. Put on one zero, their energies agreed within 0.13 meV per atom in nine of ten, but about one magnetic run in fifty ended in another state."}, "notes": ["A learned potential took the relaxation's first steps, and DFT finished it. No distortion of lower symmetry was looked for, except any that an order of spins or orbitals brings, so the crystal may be unstable against one.", "The hull is built from a list of measured and predicted phases of these elements, in the same method. Most of those were relaxed by a learned potential and then loosely by DFT, which in a few left the potential's cell as it was.", "In our tests the cohesive energies of 22 transition metals missed by 0.4 eV per atom on average, and a compound carries its elements' errors in proportion.", "The states at the Fermi level are averaged over about 0.1 eV.", "The formation energy is relative to ferromagnetic fcc Co (lower in r²SCAN than its usual form), hcp Zn and α-Ga.", "r²SCAN puts the magnetic metals Cr, Fe and Co too low in energy beside many of their compounds, so one that has been made can seem unstable, most of all where that element is among its competing phases. In our tests, the formation energies of CoSb, Co₂P, Zr₂Co, HfCo₂, FeGe, FeSi and Cr₃Si lay about 0.1 to 0.2 eV per atom above measured ones, but those of Pt's alloys with Cr or Fe (CrPt₃, FePt, FePt₃ and Fe₃Pt) lay about as far below.", "r²SCAN can give a metal moments that are too large, or that the real one lacks, and can choose the wrong order."], "caution": "Some of these results are doubtful; see the notes after them.", "structure": {"cell": {"a": 2.896, "c": 5.623}, "sites": [["Co", "2g", 0, 0, 0.2548], ["Zn", "1c", 0.5, 0.5, 0], ["Ga", "1d", 0.5, 0.5, 0.5]], "relaxed_in": "r²SCAN", "before_relaxation": {"source": "a calculated one from the Open Quantum Materials Database", "space_group": "P4/mmm", "cell": {"a": 2.873, "c": 5.746}, "sites": [["Co", "2g", 0, 0, 0.2557], ["Zn", "1c", 0.5, 0.5, 0], ["Ga", "1d", 0.5, 0.5, 0.5]]}}, "values": {"formation_energy_eV_per_atom": -0.061, "energy_above_hull_meV_per_atom": 62, "cohesive_energy_eV_per_atom": 3.5, "band_gap_eV": 0.0, "states_at_fermi_level_per_eV_per_atom": 0.52, "unenhanced_sommerfeld_coefficient_mJ_per_K2_per_mol_of_atoms": 1.23, "density_g_per_cm3": 8.91, "volume_Å3_per_atom": 11.79, "magnetic_order": "antiferromagnetic", "kind_of_order_is_decided_in_this_method": true, "net_moment_μB_per_formula_unit": 0.0, "dimensions_of_bonding": 3, "is_polar": false, "nearest_neighbours_Å": {"Co–Ga": 2.47, "Co–Zn": 2.5}, "neighbours": {"Co": "4 Ga at 2.47 Å, 4 Zn at 2.50 Å and 6 Co (1 at 2.76, 1 at 2.87 and 4 at 2.90 Å)", "Zn": "8 Co at 2.50 Å, 2 Ga at 2.81 Å and 4 Zn at 2.90 Å", "Ga": "8 Co at 2.47 Å, 2 Zn at 2.81 Å and 4 Ga at 2.90 Å"}, "lowest_mixture_of_other_formulas": [{"formula": "CoGa", "space_group": "Pm-3m", "share_of_atoms": 0.5, "formation_energy_eV_per_atom": -0.189, "structure_is_from": "the Materials Project"}, {"formula": "Co2Zn3", "space_group": "P4_132", "share_of_atoms": 0.417, "formation_energy_eV_per_atom": -0.069, "structure_is_from": "our own calculations"}, {"formula": "Co", "share_of_atoms": 0.083}], "energy_above_that_mixture_meV_per_atom": 62}, "notes_on_the_results": {"notes": ["Another structure of this formula, one from the Materials Project in space group I4/mmm, lies 13 meV per atom below the crystal. That structure has a formation energy of −0.074 eV per atom and 11.7 Å³ per atom, and is listed with 4 atoms in its primitive cell. On its own mesh of k-points, that structure's gap is zero in r²SCAN.", "In its magnetic order, a distortion strains the crystal by up to 3.0%, which is averaged out in the structure that is given."]}, "run_times": {"relaxation_and_ground_state": ["The learned potential PET-OMat, first guess at the structure, which DFT may not use (4 atoms): 7 s on 4 vCPUs (AMD EPYC).", "r²SCAN single point, 27 runs: from 5 s (4 atoms, 720 k-points, light settings) to 19 s (8 atoms, 400 k-points, spin-polarised, light settings) on 4 vCPUs (AMD EPYC), summing to 5.2 min.", "r²SCAN single point, 3 runs (8 atoms, 2,304 k-points, spin-polarised): 12 to 19 s each on 16 vCPUs (AMD EPYC), summing to 44 s.", "r²SCAN relaxation, 2 runs (4 atoms, 810 k-points): 13 s (7 steps) and 15 s (6 steps) on 4 vCPUs (AMD EPYC).", "r²SCAN relaxation, 5 runs: from 8 s (8 atoms, 392 k-points, spin-polarised, 5 steps) to 12 s (8 atoms, 400 k-points, spin-polarised, 6 steps) on 16 vCPUs (AMD EPYC), summing to 49 s.", "r²SCAN single point with band energies (8 atoms, 2,304 k-points, bands at 390 k-points, spin-polarised): 26 s on 16 vCPUs (AMD EPYC).", "Together these used 55 vCPU-minutes."]}}